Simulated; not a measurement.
{"material": "amorphous SiO₂/largely crystalline HfO₂ with an oxide layer of 50% Ca and 50% Pb", "family": "dipole layers between amorphous silica and largely crystalline hafnia", "design": {"dopant": "Ca", "codopant": "Pb", "share": 50}, "added_cations_1e14_per_cm2": {"Ca": 3.63, "Pb": 3.63}, "method": "Learned potentials made this structure. NEP89 quenched the two films, and PET-MAD relaxed them, and then, with every mass set to 25 u, melted the middle of the stack at 5000 K, held it at 3200 K for 4.5 ps, cooled it to 1400 K in 9 ps and then to 100 K, and relaxed it. r²SCAN at 500 eV (PAW, Γ point, dipole correction) then relaxed it for up to 12 steps, towards 0.12 eV/Å. Atoms tagged 0 stayed where the potentials put them, and those tagged 2 moved as one body. The undoped stacks' and crystalline oxides' values were calculated beforehand in the DFT code, with the same PAW files. A threshold shift is the vacuum step of a blank, which is the same stack with a layer of HfO₂, less this stack's.", "check_against_measurements": "This method missed its check: for six elements, differences between mean shifts were 0.32 V off, where 0.25 was allowed and predicting no change gives 0.44. That supports a large change's direction, and not its size. The other quantities are unchecked. No measured shift was compared for Ca. No measured shift was compared for Pb.", "limits": "There is no silicon channel, gate metal or fixed charge, and the layer was put at the interface by hand. The potentials have no explicit long-range electrostatics. PET-MAD's energies favour large dipoles more than r²SCAN's do, so it probably exaggerates differences between layers. The slab's free faces can set its gap. The melt's height is fixed by an assumed volume for each oxide, which the added thickness mostly repeats.", "note": "This is one small glass. Its step scatters from glass to glass by 0.6 to 1.2 V, depending on the layer, so only the mean of many is a prediction. A state's shares are as the DFT code divides it among the atoms, and another division would give other shares.", "zero_of_the_shifts": "The blank only adds HfO₂ to HfO₂, which should shift nothing, yet its vacuum step lies 0.26 ± 0.05 V from that of the stack with no layer, for an unknown cause. So the zero of these shifts is unsure by about that much, and those from the blank were mostly more negative than the measured ones.", "threshold_shift_of_all_cells_V": {"mean": -0.841, "standard_error": 0.073, "cells": 128, "mean_from_the_stack_with_no_layer": -0.576}, "r2SCAN": {"vacuum_step_hafnia_less_silica_eV": -1.369, "slab_gap_eV": 3.117, "highest_filled_state_shares": {"Si": 0.04, "O": 0.95, "Hf": 0.0, "Ca": 0.01, "Pb": 0.0}, "lowest_empty_state_shares": {"Si": 0.01, "O": 0.29, "Hf": 0.01, "Ca": 0.0, "Pb": 0.69}, "threshold_shift_V": -0.036, "largest_force_left_eV_per_angstrom": 0.321, "dopants": {"Ca": {"effective_coordination_number": 4.53, "oxygen_bond_angstrom": 2.335, "share_of_its_oxygens_on_Si": 0.63, "share_of_its_oxygens_on_Hf": 0.37}, "Pb": {"effective_coordination_number": 3.4, "oxygen_bond_angstrom": 2.346, "share_of_its_oxygens_on_Si": 0.42, "share_of_its_oxygens_on_Hf": 0.58}}, "Si_O_Si_bridges": 43, "oxygens_on_one_Si": 10, "O_O_bonds": 0}, "structure_from_the_learned_potentials": {"cell_angstrom": [10.5, 10.5, 29.0], "elements": "Si O Si O O Si Si O Si O O O O Si O Si O O O O Si O Si O O Si Si Si O O O O Si O O Si O O O Si O O O Si O Si O O O O O O O Si Si O O O O O O O Si Si Si O Si O O Si O O O Hf O O O Hf Hf O Hf O O O O O O O O O O Hf O O O Hf O O O Hf O O O O O Hf O O O Hf O Hf O Hf Hf O Hf O O O O O Hf Hf O Hf Hf O O O Hf O Hf Hf O O Hf O O O Hf O Hf Hf O O Ca O Pb Pb Pb Ca Pb O O O Ca O O Ca", "tags": "0000110001101111111110100001111010101101010011010100110011100000000011001221112122121221222111111121221122212212212212111222111122122112212221111111111111111111", "positions_angstrom": [[4.75, 7.036, 8.604], [2.42, 5.132, 5.858], [0.911, 1.338, 6.123], [9.968, 1.146, 5.354], [8.552, 2.364, 11.451], [7.329, 5.568, 9.336], [4.015, 5.354, 6.235], [6.361, 6.863, 8.814], [9.177, 10.267, 5.787], [10.218, 8.183, 9.667], [3.965, 9.663, 11.02], [8.077, 5.046, 7.956], [2.95, 2.14, 12.67], [3.117, 10.349, 9.798], [6.485, 4.581, 10.204], [1.63, 6.656, 12.836], [2.353, 3.806, 10.511], [5.088, 4.556, 13.895], [4.346, 0.667, 9.014], [2.515, 7.838, 12.158], [1.401, 4.575, 9.387], [4.184, 5.686, 7.844], [3.968, 8.11, 11.462], [8.884, 2.545, 8.068], [4.571, 6.675, 5.447], [6.017, 2.934, 6.21], [1.333, 4.062, 6.451], [8.187, 0.951, 10.777], [5.226, 7.661, 12.327], [0.422, 6.341, 11.764], [2.188, 9.113, 9.161], [9.097, 10.41, 7.427], [2.673, 1.971, 14.32], [2.568, 8.235, 5.466], [2.173, 1.082, 10.378], [8.727, 3.839, 7.095], [0.971, 6.931, 14.279], [6.913, 1.099, 9.784], [7.56, 3.459, 6.006], [3.574, 4.841, 14.347], [10.188, 4.301, 6.458], [8.426, 6.384, 10.338], [1.618, 2.688, 5.617], [0.97, 7.788, 8.819], [1.445, 6.203, 9.106], [9.786, 3.441, 11.263], [4.386, 8.223, 7.543], [0.519, 2.61, 11.927], [6.209, 0.022, 7.462], [9.492, 0.638, 9.813], [0.701, 8.116, 7.285], [10.209, 9.089, 5.266], [10.371, 4.072, 9.865], [2.063, 2.382, 11.351], [6.171, 10.5, 5.832], [0.667, 1.459, 7.722], [2.794, 3.514, 14.858], [8.588, 7.1, 12.917], [4.085, 7.15, 10.075], [5.818, 1.536, 5.371], [7.659, 10.104, 5.257], [1.819, 3.884, 7.973], [4.148, 8.184, 5.921], [5.887, 1.155, 8.572], [1.2, 8.951, 5.98], [4.926, 4.071, 5.818], [9.696, 1.158, 8.313], [5.078, 9.391, 5.331], [2.754, 5.45, 13.026], [9.28, 6.214, 11.782], [1.77, 10.483, 5.992], [5.759, 2.565, 7.781], [2.823, 2.015, 17.499], [4.292, 2.524, 23.319], [0.291, 9.528, 21.731], [6.893, 4.283, 20.155], [9.346, 1.933, 16.493], [5.906, 9.51, 19.351], [6.958, 7.774, 22.216], [1.187, 1.441, 14.669], [4.294, 6.023, 23.318], [3.148, 0.775, 23.741], [0.374, 5.486, 17.456], [5.59, 7.772, 23.689], [3.673, 5.846, 15.631], [0.294, 6.026, 21.73], [5.542, 9.527, 21.732], [3.815, 1.05, 15.028], [0.339, 4.274, 23.686], [8.068, 2.524, 21.927], [8.07, 6.024, 21.926], [9.527, 3.926, 17.27], [6.982, 7.836, 20.07], [2.904, 9.675, 17.306], [4.275, 0.404, 19.203], [4.285, 6.16, 19.698], [9.151, 4.614, 12.163], [4.277, 3.652, 19.434], [8.398, 4.274, 23.738], [0.681, 5.98, 19.422], [5.539, 2.525, 21.732], [3.15, 7.775, 23.74], [1.908, 0.833, 20.139], [1.567, 7.821, 20.13], [0.288, 2.523, 21.728], [9.543, 2.523, 23.315], [3.147, 4.275, 23.743], [7.732, 0.384, 15.089], [5.589, 4.273, 23.688], [9.546, 9.523, 23.319], [6.671, 0.754, 20.124], [9.543, 6.023, 23.316], [0.342, 0.775, 23.688], [9.565, 2.515, 19.962], [1.706, 4.274, 22.215], [2.82, 9.525, 21.928], [4.244, 0.646, 16.966], [5.542, 6.024, 21.731], [8.047, 2.514, 18.58], [0.633, 9.675, 18.47], [1.63, 4.27, 20.173], [8.4, 0.776, 23.743], [4.294, 9.524, 23.317], [6.956, 0.774, 22.217], [9.467, 7.238, 19.36], [2.568, 9.536, 19.294], [9.628, 9.329, 19.612], [7.966, 5.245, 17.408], [2.817, 2.525, 21.93], [2.821, 6.023, 21.929], [6.021, 2.563, 19.456], [5.59, 0.776, 23.69], [1.706, 0.774, 22.214], [7.791, 5.978, 19.28], [0.428, 2.609, 18.515], [8.068, 9.525, 21.935], [1.708, 7.774, 22.214], [4.247, 8.21, 19.581], [8.399, 7.772, 23.742], [0.341, 7.776, 23.687], [6.956, 4.274, 22.214], [9.459, 4.65, 19.545], [7.642, 0.833, 17.026], [2.502, 2.606, 19.33], [2.705, 6.047, 18.608], [7.956, 10.145, 11.655], [8.228, 8.671, 9.635], [5.856, 2.046, 17.42], [9.368, 6.516, 15.146], [7.063, 9.201, 13.586], [5.69, 4.663, 16.553], [9.588, 2.224, 14.312], [2.104, 7.107, 16.518], [9.499, 4.311, 15.282], [9.383, 0.665, 20.327], [8.276, 9.852, 18.234], [0.886, 0.868, 16.9], [5.752, 6.048, 18.461], [5.891, 9.929, 17.35], [5.247, 5.372, 11.866]]}, "structure_after_r2SCAN": {"cell_angstrom": [10.5, 10.5, 29.0], "elements": "Si O Si O O Si Si O Si O O O O Si O Si O O O O Si O Si O O Si Si Si O O O O Si O O Si O O O Si O O O Si O Si O O O O O O O Si Si O O O O O O O Si Si Si O Si O O Si O O O Hf O O O Hf Hf O Hf O O O O O O O O O O Hf O O O Hf O O O Hf O O O O O Hf O O O Hf O Hf O Hf Hf O Hf O O O O O Hf Hf O Hf Hf O O O Hf O Hf Hf O O Hf O O O Hf O Hf Hf O O Ca O Pb Pb Pb Ca Pb O O O Ca O O Ca", "tags": "0000110001101111111110100001111010101101010011010100110011100000000011001221112122121221222111111121221122212212212212111222111122122112212221111111111111111111", "positions_angstrom": [[4.75, 7.036, 8.604], [2.42, 5.132, 5.858], [0.911, 1.338, 6.123], [9.968, 1.146, 5.354], [8.526, 2.628, 11.227], [7.336, 5.582, 9.309], [4.015, 5.354, 6.235], [6.361, 6.863, 8.814], [9.177, 10.267, 5.787], [10.242, 8.128, 9.741], [4.121, 9.717, 10.888], [8.077, 5.046, 7.956], [3.076, 2.285, 12.521], [3.147, 10.361, 9.73], [6.479, 4.607, 10.186], [1.8, 6.829, 12.717], [2.414, 3.859, 10.452], [5.184, 4.66, 13.897], [4.316, 0.72, 8.931], [2.633, 8.055, 12.083], [1.468, 4.64, 9.345], [4.184, 5.686, 7.844], [4.104, 8.18, 11.382], [8.884, 2.545, 8.068], [4.571, 6.675, 5.447], [6.017, 2.934, 6.21], [1.333, 4.062, 6.451], [8.173, 1.135, 10.763], [5.372, 7.675, 12.18], [0.688, 6.301, 11.64], [2.194, 9.133, 9.146], [9.097, 10.41, 7.427], [2.805, 2.226, 14.152], [2.568, 8.235, 5.466], [2.203, 1.083, 10.341], [8.727, 3.839, 7.095], [1.124, 7.202, 14.123], [6.86, 1.116, 9.826], [7.56, 3.459, 6.006], [3.677, 5.042, 14.297], [10.188, 4.301, 6.458], [8.532, 6.25, 10.288], [1.618, 2.688, 5.617], [0.97, 7.788, 8.819], [1.526, 6.24, 9.039], [9.867, 3.521, 11.164], [4.386, 8.223, 7.543], [0.561, 2.614, 11.803], [6.209, 0.022, 7.462], [9.456, 0.676, 9.838], [0.701, 8.116, 7.285], [10.209, 9.089, 5.266], [10.429, 4.189, 9.8], [2.119, 2.423, 11.236], [6.171, 10.5, 5.832], [0.667, 1.459, 7.722], [2.728, 3.786, 14.66], [8.914, 7.345, 12.551], [4.064, 7.152, 10.054], [5.818, 1.536, 5.371], [7.659, 10.104, 5.257], [1.819, 3.884, 7.973], [4.148, 8.184, 5.921], [5.887, 1.155, 8.572], [1.2, 8.951, 5.98], [4.926, 4.071, 5.818], [9.696, 1.158, 8.313], [5.078, 9.391, 5.331], [2.974, 5.69, 12.939], [9.542, 6.208, 11.616], [1.77, 10.483, 5.992], [5.759, 2.565, 7.781], [3.122, 2.845, 17.312], [4.6, 3.415, 23.102], [0.599, 10.419, 21.514], [7.188, 5.176, 19.942], [9.677, 2.726, 16.362], [6.179, 10.368, 19.184], [7.265, 8.665, 21.999], [1.362, 1.649, 14.556], [4.602, 6.914, 23.101], [3.456, 1.666, 23.524], [0.725, 6.321, 17.24], [5.898, 8.663, 23.471], [3.784, 6.053, 15.57], [0.601, 6.917, 21.513], [5.85, 10.418, 21.515], [4.114, 1.509, 14.839], [0.646, 5.165, 23.468], [8.375, 3.415, 21.71], [8.378, 6.915, 21.708], [9.848, 4.806, 17.058], [7.317, 8.739, 19.852], [3.201, 10.484, 17.179], [4.566, 1.216, 19.037], [4.603, 6.97, 19.458], [9.407, 4.671, 12.21], [4.546, 4.552, 19.255], [8.706, 5.165, 23.521], [0.989, 6.876, 19.22], [5.847, 3.416, 21.515], [3.458, 8.666, 23.523], [2.214, 1.723, 19.926], [1.886, 8.662, 19.945], [0.596, 3.414, 21.511], [9.851, 3.414, 23.098], [3.455, 5.166, 23.526], [7.861, 1.508, 14.906], [5.897, 5.164, 23.471], [9.854, 10.414, 23.102], [6.964, 1.653, 19.887], [9.85, 6.914, 23.098], [0.649, 1.666, 23.47], [9.858, 3.413, 19.779], [2.014, 5.165, 21.998], [3.128, 10.416, 21.711], [4.51, 1.45, 16.849], [5.85, 6.915, 21.514], [8.332, 3.425, 18.368], [0.933, 10.494, 18.36], [1.93, 5.174, 19.962], [8.708, 1.667, 23.526], [4.602, 10.415, 23.1], [7.264, 1.665, 22.0], [9.779, 8.116, 19.135], [2.873, 10.36, 19.147], [9.887, 10.204, 19.439], [8.342, 6.157, 17.204], [3.125, 3.416, 21.713], [3.128, 6.914, 21.711], [6.293, 3.482, 19.281], [5.898, 1.667, 23.473], [2.014, 1.664, 21.996], [8.106, 6.864, 19.05], [0.73, 3.49, 18.339], [8.376, 10.416, 21.717], [2.016, 8.665, 21.997], [4.57, 9.045, 19.408], [8.707, 8.662, 23.525], [0.648, 8.666, 23.469], [7.264, 5.165, 21.997], [9.756, 5.538, 19.359], [7.938, 1.802, 16.95], [2.76, 3.496, 19.118], [3.008, 6.947, 18.377], [7.947, 10.567, 11.929], [8.315, 8.615, 10.555], [6.092, 2.969, 17.249], [9.479, 7.267, 14.783], [6.597, 10.609, 13.888], [6.046, 5.417, 16.209], [9.86, 2.912, 14.183], [2.409, 7.693, 16.216], [9.685, 5.072, 15.098], [9.652, 1.563, 20.136], [8.633, 10.764, 18.003], [1.139, 1.617, 16.821], [6.052, 6.889, 18.212], [6.219, 10.82, 17.16], [5.223, 5.405, 11.773]]}, "run_times": ["melt and quench of 2 cells with the learned potential PET-MAD, 64 runs (160 atoms): 2,418 to 5,605 s each on 4 vCPUs (AMD EPYC, Intel Xeon).", "r²SCAN relaxation, 128 runs (160 atoms): 101 to 1,026 s each on 16 vCPUs (AMD EPYC, Intel Xeon).", "HSE06 single point, 4 runs (160 atoms): 413 to 654 s each on 16 vCPUs (AMD EPYC)."]}